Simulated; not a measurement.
{"formula": "MgInAlF6", "space_group": "P312", "property": "effective masses", "method": {"name": "r²SCAN without spin–orbit coupling or phonons, as the bare bands' conductivity masses, averaged over each edge's carriers at 300 K", "program": "The DFT code and BoltzTraP2 26.3.1", "known_error": "In our tests against HSE06 with spin–orbit coupling, r²SCAN's mean masses were 8% off for the electrons of 12 semiconductors and 13% off for the holes of nine, which were mostly too light."}, "notes": ["A carrier's mass is the harmonic mean over directions.", "The distance to the next band is the least at one k-point, among the states within 0.1 eV of the edge.", "Spin–orbit coupling on its heavy atoms can change the masses markedly.", "Coordinates of k are in the reciprocal axes of the conventional cell.", "The remaining notes are on the crystal's structure and ground state.", "The gap of a halide in r²SCAN is typically 25 to 35% too narrow, by our tests."], "values": {"electron_mass_mₑ": 0.91, "electron_masses_by_direction_mₑ": {"in the ab plane": 0.75, "along c": 1.6}, "electron_density_of_states_mass_mₑ": 2.0, "effective_density_of_conduction_states_at_300_K_per_cm3": 7.3e+19, "conduction_bottom_at": "M", "distance_to_the_next_conduction_band_eV": 1.36, "hole_mass_mₑ": 1.8, "hole_masses_by_direction_mₑ": {"in the ab plane": 2.1, "along c": 1.4}, "hole_density_of_states_mass_mₑ": 2.7, "effective_density_of_valence_states_at_300_K_per_cm3": 1.1e+20, "valence_top_at": "near k = (0.33, 0.33, 0.17)", "distance_to_the_next_valence_band_eV": "over 3"}, "structure": {"cell": {"a": 5.108, "c": 6.015}, "sites": [["Mg", "1a", 0, 0, 0], ["In", "1d", "1/3", "2/3", 0.5], ["Al", "1e", "2/3", "1/3", 0], ["F", "6l", 0.3584, 0.0568, 0.8297]], "relaxed_in": "r²SCAN", "starting_structure": "a calculated one from the Alexandria database"}, "ground_state": {"method": "r²SCAN", "program": "dft", "energy_above_hull_meV_per_atom": 49, "magnetic_order": "none"}, "notes_on_the_results": {"notes": ["Holes, whose edge lies at a point near k = (0.33, 0.33, 0.17): 2.09 mₑ in the ab plane and 1.36 along c, with a harmonic mean of 1.77. Their density-of-states mass, with all bands and valleys, is 2.68 mₑ. At the edge's own wavevector, the next band lies 3.18 eV lower. Among the states within 0.1 eV of the edge, that vertical distance falls to about 3.04 eV."]}, "run_times": {"this_property": ["r²SCAN single point with band energies, 2 runs (9 atoms, 81 k-points): 7 s (bands at 1 k-point) and 12 s (bands at 55 k-points) on 4 vCPUs (AMD EPYC).", "r²SCAN single point with band energies, 4 runs (9 atoms, 81 k-points): from 9 s (bands at 255 k-points) to 15 s (bands at 320 k-points) on 16 vCPUs, summing to 44 s.", "BoltzTraP2, band interpolation and Boltzmann transport (9 atoms, 2 bands, 498 irreducible k-points): 6 s on 4 vCPUs (Intel Xeon).", "Together these used 13 vCPU-minutes."]}}